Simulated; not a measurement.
{"formula": "KGaP2S7", "space_group": "C2", "property": "band gap", "method": {"name": "HSE06, without phonons or spin–orbit coupling, but for the values that name the coupling", "program": "dft", "known_error": "In our tests on 150 semiconductors to which it gave 1 to 4 eV, HSE06 missed the measured gap by 0.3 eV on average, and was up to about 1 eV too narrow in ionic ones."}, "notes": ["HSE06's band edges were sought on its k-mesh, at points where the ground state's bands lie at or near their edges, and where its own levels pointed to a narrower gap. So a place that symmetry doesn't fix is usually taken from those bands, and is only rough.", "Coordinates of k are in the reciprocal axes of the conventional cell."], "values": {"band_gap_eV": 3.11, "gap_type": "indirect, but nearly direct", "valence_top_at": "near k = (0.15, 0, −0.21)", "conduction_bottom_at": "Γ", "least_direct_gap_eV": 3.12, "least_direct_gap_at": "Γ", "band_gap_with_spin_orbit_eV": 3.1}, "structure": {"cell": {"a": 8.603, "b": 9.757, "c": 6.413, "beta": 97.05}, "sites": [["K", "2a", 0, 0, 0], ["Ga", "2b", 0, 0.595, 0.5], ["P", "4c", 0.2025, 0.254, 0.5764], ["S", "2b", 0, 0.1267, 0.5], ["S", "4c", 0.1475, 0.4251, 0.7296], ["S", "4c", 0.1651, 0.6288, 0.2203], ["S", "4c", 0.1841, 0.7734, 0.6782]], "relaxed_in": "r²SCAN", "starting_structure": "a calculated one from the Open Quantum Materials Database"}, "ground_state": {"method": "r²SCAN", "program": "dft", "energy_above_hull_meV_per_atom": 28, "band_gap_eV": 2.41, "magnetic_order": "none"}, "notes_on_the_results": {"notes": ["At their nearest, the two edges' k-points lie 0.22 Å⁻¹ apart.", "The gap with spin–orbit coupling is HSE06's, less the 0.01 eV that the coupling takes from the gap in r²SCAN on this structure."]}, "run_times": {"this_property": ["HSE06 single point with band energies (11 atoms, 36 k-points, bands at 7 k-points): 21 s on 16 vCPUs (Intel Xeon).", "r²SCAN+SOC single point with band energies (11 atoms, 36 k-points, with a search for the band edges over many further k-points): 65 s on 16 vCPUs (Intel Xeon).", "Together these used 23 vCPU-minutes.", "Of these, the runs added for a study of the band edges with spin–orbit coupling (methods run: r²SCAN+SOC) used 17 vCPU-minutes.", "A calculation may also rest on runs that weren't added for it."]}}